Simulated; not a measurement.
{"formula": "PdAu2", "space_group": "R-3m", "property": "electric field gradients and quadrupole couplings", "method": {"name": "r²SCAN", "program": "dft", "known_error": "In our tests on 74 crystals, 83 quadrupole couplings of various elements lay typically 10% from the measured ones, and within 25% four times in five, though small ones can be far off."}, "notes": ["Spin–orbit coupling is left out, which can move the gradients at and beside Au. In our tests it moved some heavy elements' by next to nothing, and Bi's in Bi₂Se₃ by over half."], "caution": "Some of these results are doubtful; see the notes after them.", "values": {"sites": null}, "structure": {"cell": {"a": 2.87, "c": 42.017}, "sites": [["Pd", "3a", 0, 0, 0], ["Pd", "3b", 0, 0, 0.5], ["Au", "6c", 0, 0, 0.1124], ["Au", "6c", 0, 0, 0.2788]], "relaxed_in": "r²SCAN", "starting_structure": "a calculated one from the Alexandria database"}, "ground_state": {"method": "r²SCAN", "program": "dft", "energy_above_hull_meV_per_atom": 48, "magnetic_order": "none"}, "notes_on_the_results": {"notes": ["The gradients are for atoms at rest. Vzz is the tensor's principal value of largest size, in 10²¹ V/m², and η its asymmetry. C_Q is the size of eQVzz/h, for ¹⁹⁷Au, which has spin 3/2 and Q = +547 mb (Stone, IAEA, INDC(NDS)-0833, 2021). A site's number counts its element's sites in the structure's order. None is given as a value, since a gradient at Au didn't settle.", "The gradient at Au1 didn't settle, since its Vzz of about +0.33 changes by 0.21 on a coarser mesh of k-points.", "The gradient at Au2 didn't settle, since its Vzz of about +0.30 changes by 0.19 on a coarser mesh of k-points.", "Vzz at other sites: Pd1 −0.66, Pd2 −0.15.", "At another element's site that isn't called unsure, a coarser mesh of k-points may change the gradient by up to a quarter, or by 0.04 × 10²¹ V/m² where it is small.", "The remaining notes are on the crystal's structure and ground state.", "Another structure of this formula, one from Alexandria in space group C2/m, lies 42 meV per atom below the crystal."]}, "run_times": {"this_property": ["r²SCAN single point with electric field gradients (6 atoms, 4,232 k-points, 800 eV cutoff): 43 s on 16 vCPUs (Intel Xeon).", "r²SCAN single point with electric field gradients (6 atoms, 1,936 k-points, 800 eV cutoff): 36 s on 4 vCPUs (AMD EPYC).", "Together these used 14 vCPU-minutes."]}}